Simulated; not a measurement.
{"subject": "Diffusion of one Y adatom on bare anatase TiO₂(101)", "series": ["Adatoms on bare anatase TiO₂(101), in which the adatom changes", "Y adatoms on bare faces of compounds and semiconductors, in which the substrate changes"], "substrate": "The cell has Ti₄₈O₉₆ and one adatom, in 11.33 × 10.25 Å at 90°, and is 28.3 Å high. The slab was cut from the bulk crystal, with 4 corrugated layers, of which the lowest is held. Its back is bare. Its lattice constants are r²SCAN+rVV10's. The clean slab was relaxed in each semilocal method, also from one random shake, which found nothing lower by over 0.02 eV.", "method": {"r²SCAN+rVV10": "Plane-wave PAW in the DFT code, with a cutoff of 570 eV (the middle of a smooth one), 2 × 2 k-points shifted off Γ, Gaussian smearing of 0.01 eV extrapolated to zero, and a dipole correction. Spin is collinear, with a free moment. Each site and saddle is converged to 0.03 eV/Å on DFT's own forces, and each saddle's DFT curvature along its path is negative or nearly zero, unless a doubt says otherwise. Forces had an SCF tolerance of 1e-6 eV an atom, which is looser than the default. Each energy had the default, and the program's search for lower electronic states.", "rev-vdW-DF2": "Converged in the same way in the same cell, with a cutoff of 510 eV. Its points began at r²SCAN+rVV10's, and it had no search of its own for other sites or paths.", "PBEsol": "Converged in the same way in the same cell, with a cutoff of 510 eV. Its points began at r²SCAN+rVV10's, and it had no search of its own for other sites or paths.", "HSE06+D3(BJ)": "Single points on r²SCAN+rVV10's structures, at 510 eV, with the search for lower electronic states. D3 has its published weights, under which its coefficients can jump along a path, so the barriers are HSE06's without it. Only each route's highest saddle was repeated.", "search": "The learned potential PET-MAD-S v1.6.0, corrected to this case's 96 r²SCAN+rVV10 points, proposed the structures. From 14 unlike places it found 9 sites and traced 26 paths between sites. Exchange with the surface's atoms isn't covered. Every energy here is DFT's, but which sites a saddle joins, and the stability of each point in other directions, rest on that corrected potential. Its last rounds also let routes stop at minima beneath the surface that lie above the lowest site, and those then count among its sites.", "left_out": "The energies have no zero-point or thermal part, and no spin–orbit coupling. The cell is neutral, and the surface has no defects but those named."}, "known_errors": ["Against 87 measured barriers on flat faces, mostly of metals, r²SCAN+rVV10's median error is 26% (0.08 eV), more often too high than too low, which misses our mark of 20%. Between cases that share an adatom or a substrate and differ by over 0.1 eV, it has the right order in 169 of 186 pairs, with a mean error of 47% of the mean difference. The measurements have errors too, and those of different laboratories sometimes differ severalfold. Only 9 of them aren't on metals (Ge(001), Si(001), TiO2(110), graphene), and there the median error is 31% (0.09 eV), or 26% in PBEsol.", "Against 26 measured adsorption energies of metal atoms, nearly all on metals, r²SCAN+rVV10's median error is 26% (0.53 eV; always guessing the measured median gives 15%), and it binds too strongly in 21. That misses our mark of 10%.", "A harder search from other starts, begun on another potential, was made for 19 random cases of this sort (4 slower ones, on the less symmetric faces above all, had not ended, and may do worse). It changed 1 of 18 barriers by over 0.03 eV (+0.12 eV), and 3 more had a value in only one of the searches. Rearranged structures are only met by chance, and it met one over 0.1 eV below the usual search's lowest in 4 of those cases. In one its lowest site was 0.1 eV (3%) lower.", "Thicker or wider slabs of this sort weren't tried with an adatom."], "meanings": "An adsorption energy is from the clean slab and the free atom, and is negative where the atom binds. A barrier for hopping is the highest saddle on the lowest route that was found from the adatom's lowest site to a copy of it, less that site's energy. A structure counts as rearranged, and not as a site, if an atom of the slab has left its place, or if the adatom lies over 2 Å below where it would touch the slab from above (by covalent radii).", "doubts": ["Some of these results are doubtful; see the notes after them."], "energies_eV": {"barrier for hopping, in any other direction": {"r²SCAN+rVV10": 3.01, "rev-vdW-DF2": 2.955, "PBEsol": 2.744, "HSE06": 2.685}, "adsorption energy": {"r²SCAN+rVV10": -6.175, "rev-vdW-DF2": -6.201, "PBEsol": -6.604, "HSE06+D3(BJ)": -5.411}, "adsorption energy in the rearranged structure": {"r²SCAN+rVV10": -6.277}}, "not_found": ["r²SCAN+rVV10 has no barrier for hopping in the easiest direction, as it didn't converge on a saddle at the top of the path."], "agreement_between_methods": ["The adsorption energy spans 1.193 eV among these 4 methods, or 20% of their mean size.", "They agree on the sign of each energy that more than one of them gives."], "routes_in_r²SCAN+rVV10": {"barrier for hopping, in any other direction": "The route runs across [010]. On the corrected potential the route has 9 moves, of 3.0, 0.1, 0.2, 1.4, 0.8, 2.0, 0.1, 1.8 and 3.0 Å, and advances by (-1.9, 5.1) Å. It stops at a minimum beneath the surface. A move of under 0.3 Å is the surface's own rearrangement, such as a dimer's flip."}, "sites_and_saddles_in_r²SCAN+rVV10": {"lowest site": {"nearest_neighbours_A": "2 O at 2.10, 1 O at 2.16, 1 O at 2.17, 2 Ti at 3.09, 2 Ti at 3.27", "height_over_the_clean_slab's_outermost_atom_A": 0.74, "most_displaced_atom_of_the_slab": "O, by 0.52 Å", "adatom's_Bader_charge_e": 2.15, "adatom's_Hirshfeld_moment_muB": 0.0, "cell's_moment_muB": 1.0, "highest_filled_and_lowest_empty_level_at_the_sampled_k_points_from_the_vacuum_eV": {"r²SCAN+rVV10": [-2.73, -2.6], "HSE06+D3(BJ)": [-2.64, -2.35]}, "atoms_around_the_adatom_A": "Y 0.00 0.00 0.00; O -2.01 -0.13 -0.62; O 2.01 -0.13 -0.62; O 0.00 1.32 -1.71; O 0.00 -1.87 -1.10; Ti 1.99 -1.69 -1.66; Ti -1.99 -1.69 -1.67; Ti -1.98 1.19 -2.32; Ti 1.98 1.20 -2.31; O 1.89 -0.68 -3.11; O -1.89 -0.68 -3.11; O -1.88 2.94 -1.42; O 1.89 2.94 -1.42; Ti 0.00 3.46 -1.59"}, "saddle of the hop in another direction": {"energy_over_the_lowest_site_eV": 3.01, "place": "beneath the surface", "nearest_neighbours_A": "1 O at 2.12, 1 O at 2.14, 1 O at 2.16, 1 O at 2.26, 1 O at 2.28, 1 O at 2.45, 1 Ti at 2.72, 1 Ti at 2.73, 1 Ti at 2.84, 1 Ti at 2.86", "height_over_the_clean_slab's_outermost_atom_A": -1.03, "most_displaced_atom_of_the_slab": "O, by 0.80 Å", "adatom's_Bader_charge_e": 2.08, "adatom's_Hirshfeld_moment_muB": 0.05, "cell's_moment_muB": 1.0, "highest_filled_and_lowest_empty_level_at_the_sampled_k_points_from_the_vacuum_eV": {"r²SCAN+rVV10": [-4.78, -4.65], "HSE06+D3(BJ)": [-4.65, -4.35]}, "adatom's_rough_share_of_the_motion_along_the_path": 0.65, "atoms_around_the_adatom_A": "Y 0.00 0.00 0.00; O -0.16 2.08 -0.37; O -0.65 -1.91 0.73; O 1.59 -0.25 1.43; O 1.93 0.00 -1.18; O -2.03 0.42 0.96; O -2.05 -0.34 -1.30; Ti -2.36 -1.33 0.22; Ti 2.47 -1.14 0.25; Ti 1.83 2.04 -0.73; Ti -2.22 1.75 -0.45; O -0.13 -0.12 -3.10; O 1.77 -2.80 -0.21; Ti -0.25 -3.46 -0.31; O -2.08 2.02 -2.36; O 1.76 2.17 -2.51; Ti 1.76 0.29 -3.31; O -0.12 -3.05 -2.34; Ti -2.06 0.25 -3.25; O -2.18 -3.19 -0.55; O 1.71 3.60 0.45; Ti -0.20 4.01 0.22; O -2.12 3.45 0.43; O 3.60 1.93 -0.09"}, "rearranged structure": {"energy_over_the_lowest_site_eV": -0.102, "nearest_neighbours_A": "1 O at 2.09, 1 O at 2.12, 1 O at 2.21, 1 O at 2.28, 1 O at 2.32, 1 Ti at 3.14, 1 Ti at 3.15, 1 Ti at 3.23, 1 Ti at 3.35", "height_over_the_clean_slab's_outermost_atom_A": -0.06, "most_displaced_atom_of_the_slab": "Ti, by 2.50 Å, with its neighbours 1 O at 1.87, 1 O at 1.97, 1 O at 1.98, 1 O at 1.99, 1 O at 2.11, 1 Ti at 2.67, 1 Ti at 2.79, 1 Ti at 2.84, 1 O at 2.93, 1 Ti at 2.97, 1 O at 3.05, 1 Ti at 3.05, 1 O at 3.07, 1 O at 3.11, 1 Y at 3.15 Å", "adatom's_Bader_charge_e": 2.24, "adatom's_Hirshfeld_moment_muB": 0.0, "cell's_moment_muB": 1.0, "highest_filled_and_lowest_empty_level_at_the_sampled_k_points_from_the_vacuum_eV": {"r²SCAN+rVV10": [-4.14, -4.03]}, "atoms_around_the_adatom_A": "Y 0.00 0.00 0.00; O 0.00 2.07 0.33; O -2.02 -0.57 -0.36; O 2.11 -0.43 -0.51; O 0.07 -1.94 -1.20; O 0.27 0.99 -2.08; Ti 0.06 2.89 -1.21; Ti 1.88 0.15 -2.53; Ti -1.84 -2.28 -1.35; Ti 1.96 -2.36 -1.33; Ti -3.74 0.04 -0.79; O -1.88 -3.47 0.08; O -1.83 3.24 -1.36; O 1.98 3.21 -1.28; Ti 3.99 0.07 -0.62; O 2.00 -3.52 0.19; O -3.71 1.66 0.08; O 1.92 -1.69 -3.26"}}, "clean_surface": {"band_edges_on_a_Γ_centred_2x2_mesh_from_the_vacuum_eV": {"r²SCAN+rVV10": [-7.74, -4.99], "HSE06+D3(BJ)": [-8.47, -4.58]}, "the_same_at_the_k_points_of_the_adatom's_runs,_which_can_miss_the_edges": {"r²SCAN+rVV10": [-7.77, -4.86], "HSE06+D3(BJ)": [-8.5, -4.44]}}, "free_atom": {"moment_muB": {"r²SCAN+rVV10": 1.0, "rev-vdW-DF2": 1.0, "PBEsol": 1.0, "HSE06+D3(BJ)": 1.0}}, "notes_on_the_results": {"doubts": ["r²SCAN+rVV10 converged on a lower minimum than the one given, which the search's last paths don't include, so it may have missed a lower site.", "The search met a structure in which the atom has gone beneath the surface, or displaced or reacted with its atoms, and which is 0.10 eV lower in r²SCAN+rVV10. So any barriers are those of a metastable adatom, and the barrier to that structure, which wasn't calculated, may be lower.", "In r²SCAN+rVV10 a path between sites that is lower than the hop leads down into a rearranged structure, on the corrected potential. It wasn't counted as a hop, so the atom may well sink or react before it hops, and no rates are given.", "The saddle of the hop in another direction lies beneath the surface.", "For the lowest site and saddle of the hop in another direction, the program warned in HSE06+D3(BJ) that the gap may close between the k-points."]}, "run_times": ["r²SCAN+rVV10 relaxation of a clean slab (144 atoms): 575 s on 16 vCPUs (Intel Xeon).", "search for sites and paths on the learned potential PET-MAD-S v1.6.0 (145 atoms): 660 s on 16 vCPUs (Intel Xeon).", "r²SCAN+rVV10 single points that steer the search in the DFT code, 10 runs (145 atoms): 224 to 1,156 s each on 16 vCPUs (AMD EPYC, Intel Xeon, Intel Xeon 6975P-C).", "search for sites and paths on the learned potential PET-MAD-S v1.6.0, corrected to the DFT points so far, 9 runs (145 atoms): 939 to 18,797 s each on 16 vCPUs (AMD EPYC, Intel Xeon).", "r²SCAN+rVV10 points that settle a minimum, and its search for lower states, in the DFT code, 2 runs (145 atoms): 1,382 to 2,247 s each on 16 vCPUs (AMD EPYC, Intel Xeon).", "r²SCAN+rVV10 points that settle a saddle, and its search for lower states, in the DFT code, 4 runs (145 atoms): 1,882 to 2,932 s each on 16 vCPUs (AMD EPYC, Intel Xeon).", "r²SCAN+rVV10 single points that steer the search in the DFT code, 3 runs (145 atoms): 18 to 23 s each on one H100.", "r²SCAN+rVV10 points that settle a saddle, and its search for lower states, in the DFT code, 4 runs (145 atoms): 82 to 126 s each on one H100.", "r²SCAN+rVV10 points that settle a minimum, and its search for lower states, in the DFT code (145 atoms): 165 s on one H100.", "r²SCAN+rVV10 single point of a clean slab, with the search for lower states, in the DFT code (144 atoms): 631 s on 16 vCPUs (Intel Xeon).", "r²SCAN+rVV10 states of a free atom in the DFT code (1 atoms): 90 s on 8 vCPUs (AMD EPYC).", "r²SCAN+rVV10 single point of a clean slab, for its band edges, in the DFT code (144 atoms): 10 s on one H200.", "r²SCAN+rVV10 single points for the adatom's vibrations in the DFT code, 2 runs (145 atoms): 38 to 39 s each on one H100.", "rev-vdW-DF2 relaxation of a clean slab, 2 runs (144 atoms): 95 to 493 s each on 16 vCPUs (AMD EPYC 9755, Intel Xeon).", "rev-vdW-DF2 single point of a clean slab, with the search for lower states, in the DFT code (144 atoms): 409 s on 16 vCPUs (Intel Xeon).", "rev-vdW-DF2 states of a free atom in the DFT code (1 atoms): 54 s on 8 vCPUs (AMD EPYC 9755).", "rev-vdW-DF2 points that settle a minimum, and its search for lower states, in the DFT code (145 atoms): 53 s on one H100.", "rev-vdW-DF2 points that settle a saddle, and its search for lower states, in the DFT code (145 atoms): 79 s on one H100.", "PBEsol relaxation of a clean slab, 2 runs (144 atoms): 51 to 389 s each on 16 vCPUs (AMD EPYC 9755).", "PBEsol single point of a clean slab, with the search for lower states, in the DFT code (144 atoms): 182 s on 16 vCPUs (Intel Xeon 6975P-C).", "PBEsol states of a free atom in the DFT code (1 atoms): 20 s on 8 vCPUs (AMD EPYC 9755).", "PBEsol points that settle a minimum, and its search for lower states, in the DFT code (145 atoms): 42 s on one H100.", "PBEsol points that settle a saddle, and its search for lower states, in the DFT code (145 atoms): 82 s on one H100.", "HSE06+D3(BJ) single point of a clean slab, with the search for lower states, in the DFT code (144 atoms): 79 s on one H100.", "HSE06+D3(BJ) states of a free atom in the DFT code (1 atoms): 75 s on 8 vCPUs (Intel Xeon 6975P-C).", "HSE06+D3(BJ) single point of a clean slab, for its band edges, in the DFT code (144 atoms): 15 s on one H100.", "HSE06+D3(BJ) single points, with the search for lower states, in the DFT code (145 atoms): 416 s on one H100."]}